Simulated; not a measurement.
{"formula": "TiP", "space_group": "P6_3/mmc", "property": "Bader charges", "method": {"name": "r²SCAN, with Bader's analysis of the density", "program": "our DFT code", "known_error": "In our tests on over 100 crystals, our DFT code's and VASP's mean charges of an element differed by 0.01 e in the median, and by about 0.3 e at most, in perchlorates, where our DFT code's match a calculation with all the electrons."}, "notes": ["A Bader charge is not an oxidation state: in a salt it's usually smaller, and in an alloy it also counts how the atoms share the space.", "Our own script averages the atoms' charges, and gives any maximum of the density on a bond between two like atoms of a non-metal or metalloid to those atoms.", "Electrons between the atoms, as in an electride, count as an atom's unless the density has a maximum there.", "The remaining notes are on the crystal's structure and ground state.", "A crystal with this formula and space group has been made, but this one began from another, predicted structure, and needn't have the same arrangement of atoms."], "structure": {"cell": {"a": 3.509, "c": 5.942}, "sites": [["Ti", "2a", 0, 0, 0], ["P", "2c", "1/3", "2/3", 0.25]], "relaxed_in": "r²SCAN", "starting_structure": "a calculated one from the Alexandria database"}, "values": {"mean_charges_e": {"Ti": 1.51, "P": -1.51}, "mean_basin_volumes_Å3": {"Ti": 9.7, "P": 22.0}}, "ground_state": {"method": "r²SCAN", "program": "our DFT code", "energy_above_hull_meV_per_atom": 47, "magnetic_order": "none"}, "notes_on_the_results": {"notes": ["The remaining notes are on the crystal's structure and ground state.", "The crystal lies 47 meV per atom above another structure of this formula, a measured one (COD 9008969) in space group P6_3/mmc too but with its atoms arranged differently."]}, "run_times": {"this_property": ["Our DFT code, r²SCAN single point with Bader charges (4 atoms, 3,971 k-points): 11 s on 4 vCPUs (Intel Xeon)."]}}